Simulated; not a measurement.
{"title": "Selective deposition: a molecule's loss from a full layer of MeSH [methanethiol] on amorphous HfO₂ with 6.7 OH per nm², by heat", "notation": "A star marks what is bound to the surface. Where an atom or a bond is called the face's, it may be the layer's.", "scope": "Only a few sorts of loss were searched, and “the by-product” is whatever leaves the layer. The molecule's going back as it came isn't among them. A step that takes a proton of the face's was tried only for a molecule with one nearby. No other isomer of what leaves was searched.", "series": [{"series": "Selective deposition: a molecule's loss from a layer of MeSH [methanethiol] on each surface, by heat", "what_changes": "the surface"}, {"series": "Selective deposition: a molecule's loss from a layer of each inhibitor on amorphous HfO₂ with 6.7 OH per nm², by heat", "what_changes": "the inhibitor"}], "method": {"slab": "The slab was cut from a glass that the learned potential PET-MAD-S 1.6 quenched from the melt, and that r²SCAN+rVV10 relaxed to zero stress. Its lower part is held, and carries three split water molecules. That potential placed the water, and annealed the slab, and r²SCAN+rVV10 then chose among several forms. It carries a layer of CH₃S from MeSH, held by S–Hf bonds, in place of some of the face's OH (MeSH + OH* → CH₃S* + H₂O), with 4 in the cell, or 3.3 per nm². Learned potentials proposed that packing, and it's full by our own criterion. For each sort of loss up to three molecules were tried, from the half that the potential finds better held (or the nearest pairs, for a disulfide), and the easiest is given. A weaker one may go sooner, and the last ones later. For this record DFT relaxed all but the 49 held atoms of the slab's 117 (Hf₂₈C₄H₂₂S₄O₅₉), in a periodic cell of 11.05 by 10.82 Å at 92° (1.19 nm²) that is 30 Å high.", "dft": "Plane-wave PAW DFT, with a cutoff of 540 eV (around which the plane waves fade out), the Γ point alone, Gaussian smearing of 0.01 eV and a dipole correction. Each gas is one molecule in a box, at the same cutoff. Structures were converged on r²SCAN+rVV10's own forces, to 0.03 eV/Å unless a doubt says otherwise, by our optimiser, in which a learned potential only chooses the next point. Each energy is then a single point with a search for lower electronic states, magnetic ones included. The values in HSE06-D3(BJ), optB88-vdW, rev-vdW-DF2 and ωB97M-V are such single points on r²SCAN+rVV10's structures, and not those methods' own minima or saddles.", "search_for_reactions": "The sorts of reaction were chosen by rule, from the molecule's groups and the face's sites. Each was searched with the potential PET-MAD (PET-MAD-S 1.6, learned from r²SCAN without spin), with D3(BJ) added, from many conformers at a few sites of each kind, by climbing from half-made bonds and by driving them. DFT followed the likeliest paths of the likeliest sorts, going by their tops and by how firmly their products are held. A product is its own path's, and a lower one may lie at another site. A saddle has a negative curvature in DFT, and was followed down on both sides. No barrier was searched for between the layer and a path's own start. A lower path, or another reaction altogether, may exist.", "warnings": "The optimiser's points go through the program's interface for dynamics, which can warn of a trajectory's energy whenever the search jumps to an unrelated structure. A real change of electronic state at a given structure shows against its single point, and is then listed as a doubt.", "states": "All of these are r²SCAN+rVV10's, unless a key names another method. An atom's number is its place in the cell, and a bonded neighbour is any atom within about 1.3 times the sum of the covalent radii, which at a saddle can be a mere contact. Energies count from the surface before the step, with any arriving gas far away. An imaginary wavenumber is from DFT's curvature along a direction that the optimiser's model gave, so its size is a lower limit. A slab's gap and edges are those of the whole thin slab at its k-points, surface states and underside included, so they aren't the material's own. Where a molecule has no bound empty level, its LUMO is a state of its box. The dipole is the whole cell's, and is positive where its positive end is on top. Positions are those of the molecule and the atoms that hold it, with the vacuum along +z."}, "known_errors": ["This method's transition states missed our check against measurements: r²SCAN+rVV10 put 18 of 19, mostly of small molecules on silicon and metals, lower against the gas than experiments do, and was off by 0.38 eV on average (76% of their mean size, or 3.7 decades in a rate at 250 °C), and rev-vdW-DF2 by 0.30 eV (59%). A second check judged r²SCAN+rVV10's mean errors by pass marks that we fixed beforehand. Its measurements are mostly of small molecules, and its desorptions mostly of weakly bound ones, near 200 K. The 55 free-energy barriers to desorption from metals were 22% off, mostly too high, which passes, but is no better than guessing one value for all (rev-vdW-DF2 was 30% off, mostly too low, and misses). Without Au and Ag r²SCAN+rVV10's error is 32%, which would miss. The 31 on bare oxides and graphite were 18% off, which passes (rev-vdW-DF2 was 29% off, and misses). The 20 prefactors of desorption were 1.5 decades off, mostly too high, which only just passes, but is no better than guessing one value for all. The 16 free-energy barriers to a first reaction on metals were 26% off, mostly too low, which misses (rev-vdW-DF2 was 26% off, mostly too low, and misses). The 14 free-energy barriers to a layer's decomposition on metals were 51% off, mostly too high, which misses, and is no better than guessing one value for all (rev-vdW-DF2 was 50% off, and misses). The worst was four times too high, in a perfect layer that left its fragments no free site, and 3 more layers gave no value. The 10 chances that a precursor reacts at a collision were 4.2 decades off, too high in 8, which misses, and is no better than guessing one value for all (rev-vdW-DF2 was 4.0 decades off, too high in 8, and misses). About half of those references are our estimates from the dose that saturates a face, whereas the calculation is for its best site. The 12 chances that H₂ or CH₄ reacts at a collision with a metal were 1.6 decades off, too high in 12, which passes (rev-vdW-DF2 was 1.0 decades off, too high in 10, and passes). The 43 full layers' densities were 27% off, which misses. On metals the outcome was right for 42 of 43 molecules that react on heating, and 18 of 27 that leave whole, which misses. Another 5 of its slowest cases hadn't ended. No rate was checked for a precursor of Mo, Ru or Hf, on a native oxide, or for any precursor on a layer.", "Outside the rates, energies are electronic ones, extrapolated to no smearing, with no zero-point, thermal or entropy terms and no spin–orbit coupling. They hold for this slab and coverage, and the slab's size wasn't varied for this case.", "The layer is one small, perfect patch, and its neighbours' rearranging adds noise to every energy. A molecule beside a gap, a step or an earlier loss may go much sooner. One that has made further bonds to the face or to its neighbours, which this layer leaves out, may go much later.", "These are calculated steps on ideal slabs, and no forecast of whether or where a film grows, even where the methods agree. A rule that we built on such steps called 22 of 50 published cases of selective deposition rightly (44%), where always saying “no selectivity” gets 25."], "doubts": ["This is one patch of 1.2 nm² of one glass, whose sites differ from each other and from other patches'."], "reactions": [{"sort": "leaving with a proton of the face's", "equation": "CH₃S* + H* → MeSH", "reacting_bonds": {"where_the_path's_search_began": "with the proton of an OH bonded to two Hf, for the second molecule that was tried", "bonds_to_form": ["H93–S99"], "bonds_to_break": ["O92–H93"], "bonds_free_to_break_or_stay": ["S99–Hf64", "S99–Hf74"]}, "outcome": "One saddle was found on the path.", "doubts": ["Some of these results are doubtful; see the notes after them."], "values": [{"quantity": "energy of the highest saddle, from the surface before it", "eV": {"r²SCAN+rVV10": 0.8, "HSE06-D3(BJ)": 0.87, "optB88-vdW": 0.72, "rev-vdW-DF2": 0.72, "ωB97M-V": 0.92}, "agreement": "The slab's 5 methods with dispersion agree on the sign, and span 0.20 eV, or 25% of r²SCAN+rVV10's value."}, {"quantity": "reaction energy with all the products on the surface, from the surface before it", "eV": {"r²SCAN+rVV10": 0.8, "HSE06-D3(BJ)": 0.87, "optB88-vdW": 0.71, "rev-vdW-DF2": 0.72, "ωB97M-V": 0.9}, "agreement": "The slab's 5 methods with dispersion agree on the sign, and span 0.19 eV, or 24% of r²SCAN+rVV10's value."}, {"quantity": "reaction energy with the by-product in the gas, from the surface before it", "eV": {"r²SCAN+rVV10": 2.21, "HSE06-D3(BJ)": 2.34, "optB88-vdW": 2.07, "rev-vdW-DF2": 1.98, "ωB97M-V": 2.27}, "agreement": "The slab's 5 methods with dispersion agree on the sign, and span 0.36 eV, or 16% of r²SCAN+rVV10's value."}, {"quantity": "desorption energy of the by-product, which includes the surface's relaxation afterwards, with no barrier searched for", "eV": {"r²SCAN+rVV10": 1.41, "HSE06-D3(BJ)": 1.47, "optB88-vdW": 1.36, "rev-vdW-DF2": 1.26, "ωB97M-V": 1.37}, "agreement": "The slab's 5 methods with dispersion agree on the sign, and span 0.21 eV, or 15% of r²SCAN+rVV10's value."}], "states": [{"state": "the path's start", "is": "a minimum", "energy_eV": 0.0, "lengths_Å": {"H93–S99": 2.39, "O92–H93": 0.98, "S99–Hf64": 2.64, "S99–Hf74": 2.74}}, {"state": "the saddle", "is": "a saddle", "energy_eV": 0.8, "lengths_Å": {"H93–S99": 1.43, "O92–H93": 1.67, "S99–Hf64": 2.77, "S99–Hf74": 3.13}, "angles_deg": {"O92–H93–S99": 168, "Hf64–S99–H93": 90, "Hf74–S99–H93": 138}, "imaginary_wavenumber_per_cm": 52, "bonded_neighbours_Å": {"Hf64": "O57 2.06, O58 2.10, O75 2.12, O46 2.19, O68 2.21, O81 2.24, S99 2.77", "Hf74": "O51 1.96, O66 2.02, O58 2.07, O72 2.16, O94 2.18, S114 2.81, S99 3.13", "O92": "Hf82 2.00, Hf55 2.02", "H93": "S99 1.43", "S99": "H93 1.43, C98 1.81, Hf64 2.77, Hf74 3.13"}, "bader_charges_e": {"Hf64": 2.67, "Hf74": 2.67, "O92": -1.27, "H93": 0.26, "S99": -0.33}, "gap_eV": {"r²SCAN+rVV10": 3.73, "HSE06-D3(BJ)": 4.63}, "dipole_e_Å": 0.17}, {"state": "the path's end", "is": "a minimum", "energy_eV": 0.8, "lengths_Å": {"H93–S99": 1.4, "O92–H93": 1.78, "S99–Hf64": 2.78, "S99–Hf74": 3.12}, "bonded_neighbours_Å": {"Hf64": "O57 2.06, O58 2.10, O75 2.12, O46 2.19, O68 2.21, O81 2.23, S99 2.78", "Hf74": "O51 1.96, O66 2.02, O58 2.08, O72 2.16, O94 2.18, S114 2.81, S99 3.12", "O92": "Hf82 1.99, Hf55 2.01", "H93": "S99 1.40", "S99": "H93 1.40, C98 1.81, Hf64 2.78, Hf74 3.12"}, "bader_charges_e": {"Hf64": 2.67, "Hf74": 2.67, "O92": -1.27, "H93": 0.21, "S99": -0.28}, "gap_eV": {"r²SCAN+rVV10": 3.72, "HSE06-D3(BJ)": 4.62}, "dipole_e_Å": 0.18}, {"state": "the surface after the step", "is": "a minimum", "bonded_neighbours_Å": {"Hf64": "O57 2.05, O58 2.06, O75 2.12, O81 2.14, O46 2.14, O68 2.21", "Hf74": "O51 1.95, O66 2.00, O58 2.08, O72 2.13, O94 2.14, S114 2.75", "O92": "Hf82 1.95, Hf55 1.97"}, "bader_charges_e": {"Hf64": 2.69, "Hf74": 2.67, "O92": -1.25}, "gap_eV": {"r²SCAN+rVV10": 3.41, "HSE06-D3(BJ)": 4.26}, "band_edges_from_the_vacuum_eV": {"r²SCAN+rVV10": {"highest_filled": -5.79, "lowest_empty": -2.38}, "HSE06-D3(BJ)": {"highest_filled": -6.28, "lowest_empty": -2.02}}, "dipole_e_Å": -0.09}, {"state": "the leaving gas", "is": "a molecule of CH₄S", "lengths_Å": {"H93–S99": 1.34}, "bonded_neighbours_Å": {"H93": "S99 1.34", "S99": "H93 1.34, C98 1.81"}, "bader_charges_e": {"H93": -0.05, "S99": 0.02}, "homo_lumo_gap_eV": {"r²SCAN+rVV10": 5.4, "HSE06-D3(BJ)": 5.79}}], "positions_Å": {"the saddle": "O46 2.80 10.19 12.60; O51 3.51 13.59 14.51; Hf55 4.13 16.48 16.93; O57 0.42 9.89 13.69; O58 4.10 10.98 14.70; Hf64 2.21 10.07 14.71; O66 6.19 12.77 15.04; O68 3.03 8.07 14.26; O72 5.03 14.47 16.83; Hf74 4.39 12.60 15.95; O75 1.28 11.95 15.07; O81 0.90 8.62 15.81; Hf82 1.92 6.83 15.49; O92 3.05 7.12 17.12; H93 3.12 8.76 17.38; O94 2.60 13.36 16.92; C98 1.45 10.41 18.27; S99 3.00 10.18 17.36; H100 1.17 11.45 18.11; H101 0.71 9.74 17.86; H102 1.63 10.22 19.33; S114 6.42 11.29 17.40", "the surface after the step": "O46 2.80 10.20 12.61; O51 3.50 13.56 14.47; Hf55 4.14 16.45 16.92; O57 0.40 9.88 13.67; O58 4.04 10.92 14.83; Hf64 2.18 10.05 14.66; O66 6.19 12.75 14.98; O68 3.05 8.05 14.25; O72 5.10 14.47 16.79; Hf74 4.43 12.64 15.93; O75 1.28 11.93 15.06; O81 0.99 8.69 15.81; Hf82 1.96 6.82 15.52; O92 3.05 7.00 17.13; O94 2.65 13.34 16.90; S114 6.25 11.20 17.39"}, "notes_on_the_results": {"doubts": ["Its top has no imaginary vibration among the atoms that were moved, so it's very flat, or needs more of the face to move."]}}], "run_times": ["r²SCAN+rVV10 relaxation, with the learned potential PET-MAD choosing the steps, 2 runs (111 to 117 atoms): 61 to 89 s each on 16 vCPUs (AMD EPYC, Intel Xeon).", "r²SCAN+rVV10 single point, with a search for lower electronic states, 6 runs (111 to 117 atoms): 114 to 402 s each on 16 vCPUs (AMD EPYC, Intel Xeon).", "search for the step's paths with the learned potential PET-MAD and D3(BJ) (117 atoms): 2,385 s on 32 vCPUs (AMD EPYC).", "r²SCAN+rVV10 search for saddles and their ends in the DFT code, with the learned potential PET-MAD choosing the steps (117 atoms): 1,997 s on 16 vCPUs (Intel Xeon).", "r²SCAN+rVV10 relaxation of a molecule in the DFT code, with the learned potential PET-MAD choosing the steps (6 atoms): 29 s on 8 vCPUs (AMD EPYC).", "r²SCAN+rVV10 single point of a molecule in the DFT code, with a search for lower electronic states (6 atoms): 36 s on 8 vCPUs (AMD EPYC).", "rev-vdW-DF2 single point of a molecule in the DFT code, with a search for lower electronic states (6 atoms): 56 s on 8 vCPUs (Intel Xeon).", "optB88-vdW single point of a molecule in the DFT code, with a search for lower electronic states (6 atoms): 53 s on 8 vCPUs (Intel Xeon).", "HSE06-D3(BJ) single point of a molecule in the DFT code, with a search for lower electronic states (6 atoms): 56 s on 8 vCPUs (Intel Xeon).", "ωB97M-V single point of a molecule in the DFT code, with a search for lower electronic states (6 atoms): 161 s on 8 vCPUs (Intel Xeon).", "rev-vdW-DF2 single point, with a search for lower electronic states (117 atoms): 304 s on 16 vCPUs (Intel Xeon).", "optB88-vdW single point, with a search for lower electronic states (117 atoms): 107 s on 16 vCPUs (AMD EPYC).", "HSE06-D3(BJ) single point, with a search for lower electronic states (117 atoms): 731 s on 16 vCPUs (Intel Xeon).", "ωB97M-V single point, with a search for lower electronic states (117 atoms): 4,915 s on 16 vCPUs (Intel Xeon).", "rev-vdW-DF2 single points on 3 structures in the DFT code, with a search for lower electronic states (117 atoms): 327 s on 16 vCPUs (AMD EPYC).", "optB88-vdW single points on 3 structures in the DFT code, with a search for lower electronic states (117 atoms): 213 s on 16 vCPUs (Intel Xeon).", "HSE06-D3(BJ) single points on 3 structures in the DFT code, with a search for lower electronic states (117 atoms): 1,314 s on 16 vCPUs (AMD EPYC).", "ωB97M-V single points on 3 structures in the DFT code, with a search for lower electronic states (117 atoms): 7,863 s on 16 vCPUs (Intel Xeon).", "r²SCAN+rVV10 force constants by finite differences in the DFT code, 4 runs (111 to 117 atoms): 221 to 1,961 s each on 16 vCPUs (Intel Xeon).", "r²SCAN+rVV10 force constants by finite differences in the DFT code (6 atoms): 370 s on 8 vCPUs (Intel Xeon)."]}